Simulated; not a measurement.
{"formula": "C30H34P2S2", "space_group": "P1", "property": "relaxed structure and formation energy", "method": {"name": "r²SCAN+rVV10", "program": "dft", "known_error": "On molecular and organic crystals with hydrogen in our tests, none with a Hubbard U, it put 14 formation energies 0.1 eV per atom below their measured enthalpies, and made volumes 5% too small, on average. Its competing phases and elements may have used any of our builds. Put on one zero, their energies agreed within 0.13 meV per atom in nine of ten, but about one magnetic run in fifty ended in another state."}, "notes": ["The hull is built from a list of measured and predicted phases of these elements, in the same method. Most of those were relaxed by a learned potential and then loosely by DFT, which in a few left the potential's cell as it was.", "The formation energy leaves out zero-point energy, which matters with so much hydrogen.", "The cohesive energy is relative to free atoms, and not to free molecules.", "An organic compound can lie far above the hull and still keep, since its bonds change only over high barriers.", "The groups are judged by their atoms' distances, and leave out bonds to metals.", "A label such as C1 counts that element's sites, in the structure's order.", "Our list of phases has no other structure of this formula, so none was compared.", "In a crystal of molecules, the gap in r²SCAN+rVV10 was typically 35 to 45% narrower than by G₀W₀ in our tests."], "values": {"formation_energy_eV_per_atom": -0.05, "energy_above_hull_meV_per_atom": 122, "cohesive_energy_eV_per_atom": 4.81, "band_gap_eV": 2.02, "gap_is_direct": false, "least_direct_gap_eV": 2.05, "density_g_per_cm3": 1.3, "volume_Å3_per_atom": 9.76, "magnetic_order": "none", "covalent_groups_of_non_metals_per_formula_unit": {"C30H34P2S2": 1}, "dimensions_of_bonding": 0, "is_polar": true, "nearest_neighbours_Å": {"C–H": 1.08, "C–C": 1.36, "C–P": 1.81, "P–S": 1.95}, "neighbours": {"C1, C6, C7 and C8": "2 C at 1.36 to 1.47 Å (125 to 126° apart) and 1 P at 1.81 to 1.82 Å", "C2, C5, C10, C11, C16 and C26": "3 C at 1.36 to 1.49 Å", "C3, C9, C12, C13, C14, C15, C19, C20, C21 and C28": "1 H at 1.08 to 1.09 Å and 2 C at 1.39 to 1.40 Å (C–C–C 120 to 121°)", "C4, C17, C18, C24, C25 and C27": "3 H at 1.09 to 1.10 Å and 1 C at 1.49 to 1.53 Å", "C22 and C23": "2 H at 1.09 to 1.10 Å (106° apart) and 2 C at 1.53 to 1.54 Å (C–C–C 114 to 118°)", "C29 and C30": "1 H at 1.10 Å, 2 C at 1.53 to 1.54 Å (C–C–C 109 to 113°) and 1 P at 1.83 to 1.84 Å", "H1, H2, H3, H4, H5, H6, H7, H8, H9, H10, H11, H12, H13, H14, H15, H16, H17, H18, H19, H20, H21, H22, H23, H24, H25, H26, H27, H28, H29, H30, H31, H32, H33 and H34": "1 C at 1.08 to 1.10 Å", "P1 and P2": "3 C at 1.81 to 1.84 Å and 1 S at 1.95 to 1.96 Å", "S1 and S2": "1 P at 1.95 to 1.96 Å"}, "lowest_mixture_of_other_formulas": [{"formula": "CH4", "space_group": "I-43m", "share_of_atoms": 0.625, "formation_energy_eV_per_atom": -0.258, "structure_is_from": "the Materials Project"}, {"formula": "C", "share_of_atoms": 0.316}, {"formula": "PS", "space_group": "P2_1/c", "share_of_atoms": 0.059, "formation_energy_eV_per_atom": -0.182, "structure_is_by_analogy": true}], "energy_above_that_mixture_meV_per_atom": 122}, "structure": {"cell": {"a": 7.33, "b": 8.339, "c": 11.232, "alpha": 79.09, "beta": 83.89, "gamma": 80.97}, "sites": [["C", "1a", 0, 0, 0], ["C", "1a", 0.0012, 0.1651, 0.9697], ["C", "1a", 0.0526, 0.8473, 0.827], ["C", "1a", 0.0882, 0.4206, 0.0334], ["C", "1a", 0.0968, 0.2382, 0.0513], ["C", "1a", 0.1818, 0.1266, 0.1411], ["C", "1a", 0.2825, 0.1664, 0.2324], ["C", "1a", 0.3769, 0.2573, 0.4265], ["C", "1a", 0.3962, 0.4593, 0.5572], ["C", "1a", 0.3997, 0.2941, 0.5459], ["C", "1a", 0.4151, 0.2683, 0.2111], ["C", "1a", 0.4228, 0.5007, 0.6674], ["C", "1a", 0.4251, 0.1717, 0.6497], ["C", "1a", 0.4509, 0.3782, 0.7689], ["C", "1a", 0.4502, 0.214, 0.7601], ["C", "1a", 0.466, 0.3211, 0.3195], ["C", "1a", 0.5107, 0.3191, 0.0893], ["C", "1a", 0.6069, 0.4351, 0.3066], ["C", "1a", 0.6952, 0.7658, 0.8653], ["C", "1a", 0.7565, 0.8543, 0.9429], ["C", "1a", 0.812, 0.7184, 0.7683], ["C", "1a", 0.8379, 0.0074, 0.3055], ["C", "1a", 0.8614, 0.0513, 0.4289], ["C", "1a", 0.8988, 0.7097, 0.2694], ["C", "1a", 0.9206, 0.2713, 0.8604], ["C", "1a", 0.9353, 0.8972, 0.9242], ["C", "1a", 0.961, 0.23, 0.5583], ["C", "1a", 0.9911, 0.7589, 0.7496], ["C", "1a", 0.9832, 0.8653, 0.2707], ["C", "1a", 0.9905, 0.1786, 0.4332], ["H", "1a", 0.0299, 0.3241, 0.7981], ["H", "1a", 0.0343, 0.3325, 0.5626], ["H", "1a", 0.0826, 0.7245, 0.6734], ["H", "1a", 0.0876, 0.8337, 0.3377], ["H", "1a", 0.1457, 0.4604, 0.1064], ["H", "1a", 0.1643, 0.4683, 0.948], ["H", "1a", 0.1914, 0.8808, 0.8117], ["H", "1a", 0.3698, 0.5556, 0.479], ["H", "1a", 0.4203, 0.6293, 0.6736], ["H", "1a", 0.4284, 0.0436, 0.6422], ["H", "1a", 0.4708, 0.2527, 0.0237], ["H", "1a", 0.4734, 0.4115, 0.8542], ["H", "1a", 0.4719, 0.1174, 0.839], ["H", "1a", 0.4792, 0.452, 0.0565], ["H", "1a", 0.5444, 0.5621, 0.2743], ["H", "1a", 0.5546, 0.7364, 0.8811], ["H", "1a", 0.6609, 0.2905, 0.0936], ["H", "1a", 0.6635, 0.4319, 0.3929], ["H", "1a", 0.6627, 0.892, 0.0172], ["H", "1a", 0.7201, 0.4056, 0.2392], ["H", "1a", 0.7009, 0.9693, 0.3099], ["H", "1a", 0.7255, 0.1027, 0.466], ["H", "1a", 0.7636, 0.6507, 0.7071], ["H", "1a", 0.7972, 0.731, 0.2016], ["H", "1a", 0.8131, 0.2668, 0.5797], ["H", "1a", 0.8243, 0.3759, 0.8853], ["H", "1a", 0.8268, 0.6733, 0.3585], ["H", "1a", 0.8367, 0.1181, 0.2352], ["H", "1a", 0.8478, 0.2022, 0.8124], ["H", "1a", 0.9044, 0.9389, 0.4934], ["H", "1a", 0.9585, 0.287, 0.3625], ["H", "1a", 0.9452, 0.4817, 0.0257], ["H", "1a", 1.0052, 0.6081, 0.2513], ["H", "1a", 1.0078, 0.1265, 0.6287], ["P", "1a", 0.13, 0.9238, 0.132], ["P", "1a", 0.2383, 0.11, 0.3967], ["S", "1a", 0.3309, 0.8828, 0.4704], ["S", "1a", 0.3398, 0.7549, 0.1057]], "relaxed_in": "r²SCAN+rVV10", "before_relaxation": {"source": "a measured one from the Crystallography Open Database", "space_group": "P1", "cell": {"a": 7.507, "b": 8.435, "c": 11.373, "alpha": 78.14, "beta": 83.43, "gamma": 82.06}, "sites": [["C", "1a", 0, 0, 0], ["C", "1a", 0, 0.1632, 0.9687], ["C", "1a", 0.0452, 0.8464, 0.8317], ["C", "1a", 0.0841, 0.4185, 0.0323], ["C", "1a", 0.095, 0.2363, 0.0495], ["C", "1a", 0.1783, 0.1264, 0.1367], ["C", "1a", 0.278, 0.1671, 0.2274], ["C", "1a", 0.37, 0.2575, 0.4179], ["C", "1a", 0.3814, 0.4556, 0.5487], ["C", "1a", 0.3923, 0.2935, 0.5365], ["C", "1a", 0.4097, 0.2672, 0.2048], ["C", "1a", 0.4095, 0.4962, 0.6568], ["C", "1a", 0.4262, 0.1706, 0.6377], ["C", "1a", 0.4457, 0.3743, 0.756], ["C", "1a", 0.4522, 0.2122, 0.7465], ["C", "1a", 0.4599, 0.3199, 0.3121], ["C", "1a", 0.5042, 0.3208, 0.0826], ["C", "1a", 0.6013, 0.4333, 0.2976], ["C", "1a", 0.6926, 0.7711, 0.8696], ["C", "1a", 0.7556, 0.8571, 0.9459], ["C", "1a", 0.8061, 0.7239, 0.7746], ["C", "1a", 0.8415, 0.0028, 0.3006], ["C", "1a", 0.8615, 0.0497, 0.4214], ["C", "1a", 0.9017, 0.7084, 0.2679], ["C", "1a", 0.9221, 0.2681, 0.8592], ["C", "1a", 0.9322, 0.8977, 0.9265], ["C", "1a", 0.9571, 0.2287, 0.5467], ["C", "1a", 0.981, 0.7607, 0.7563], ["C", "1a", 0.9831, 0.8649, 0.2678], ["C", "1a", 0.9886, 0.1774, 0.4235], ["H", "1a", 0.0183, 0.3204, 0.806], ["H", "1a", 0.0241, 0.3211, 0.5451], ["H", "1a", 0.0588, 0.7273, 0.6917], ["H", "1a", 0.065, 0.8369, 0.3344], ["H", "1a", 0.1286, 0.4477, 0.1018], ["H", "1a", 0.1583, 0.4603, 0.9588], ["H", "1a", 0.1668, 0.8703, 0.8185], ["H", "1a", 0.3541, 0.54, 0.4817], ["H", "1a", 0.4039, 0.6075, 0.6627], ["H", "1a", 0.4314, 0.0592, 0.6322], ["H", "1a", 0.4629, 0.2656, 0.0246], ["H", "1a", 0.4659, 0.4015, 0.83], ["H", "1a", 0.4748, 0.1286, 0.8149], ["H", "1a", 0.4767, 0.4391, 0.0571], ["H", "1a", 0.55, 0.5443, 0.2636], ["H", "1a", 0.572, 0.7448, 0.8829], ["H", "1a", 0.6348, 0.2926, 0.0862], ["H", "1a", 0.6429, 0.4316, 0.3765], ["H", "1a", 0.6779, 0.8883, 0.0114], ["H", "1a", 0.7034, 0.3983, 0.2434], ["H", "1a", 0.7198, 0.9688, 0.3033], ["H", "1a", 0.7398, 0.0903, 0.4544], ["H", "1a", 0.7629, 0.6663, 0.7222], ["H", "1a", 0.8105, 0.7311, 0.2096], ["H", "1a", 0.8279, 0.2608, 0.5647], ["H", "1a", 0.8299, 0.3519, 0.8838], ["H", "1a", 0.8452, 0.6683, 0.3487], ["H", "1a", 0.8497, 0.1005, 0.2359], ["H", "1a", 0.8673, 0.2004, 0.8161], ["H", "1a", 0.9029, 0.9488, 0.4778], ["H", "1a", 0.9541, 0.2756, 0.361], ["H", "1a", 0.9583, 0.4665, 0.0252], ["H", "1a", 0.9972, 0.6255, 0.2456], ["H", "1a", 0.9992, 0.1369, 0.6092], ["P", "1a", 0.1279, 0.9244, 0.1297], ["P", "1a", 0.2308, 0.1109, 0.3907], ["S", "1a", 0.3134, 0.8876, 0.4677], ["S", "1a", 0.3295, 0.7608, 0.1043]]}}, "measured": ["Measured at 180 K: a = 7.507 Å, b = 8.435 Å, c = 11.373 Å, α = 78.14°, β = 83.43° and γ = 82.06° (Organometallics, 2005; COD 4061572). The relaxed volume is 4.5% smaller. In the measured cell, the relaxed fractional coordinates put every atom but H within 0.14 Å of its measured place, and every H within 0.29 Å. A measured place of H is often rough, above all where it was found with X-rays, which hardly see H and put it too near the atom that it is bonded to."], "notes_on_the_results": {"notes": ["DFT reaches this structure both by itself and after a learned potential has taken the relaxation's first steps. No distortion of lower symmetry was looked for, except any that an order of spins or orbitals brings, so the crystal may be unstable against one.", "The strongest bonds, judged by their lengths, form separate C₃₀H₃₄P₂S₂ groups, and the shortest contact between those is H–H at 2.10 Å. Between atoms other than H it is C–C at 3.31 Å.", "The formation energy is relative to graphite, H₂ molecules, black P (measured enthalpies usually start from red P or else from white P, which lies higher) and orthorhombic S₈.", "The PS in the mixture lies 24 meV per atom below a measured form, which is in space group C2/c (COD 2106562).", "No moments survive from a start with parallel spins.", "The band gap is indirect, from the zone-boundary point k = (0.5, 0, 0.5) to the zone-boundary point k = (0, 0.5, 0.5). The least direct gap lies at the zone-boundary point k = (0, 0, 0.5). Here k is in the reciprocal axes of the conventional cell."]}, "run_times": {"relaxation_and_ground_state": ["The learned potential PET-MAD, first guess at the structure, which DFT may not use (68 atoms): 45 s on 4 vCPUs (Intel Xeon).", "r²SCAN+rVV10 single point, 2 runs (68 atoms, 18 k-points, spin-polarised): 27 to 32 s each on 16 vCPUs (AMD EPYC).", "r²SCAN+rVV10 relaxation, 3 runs (68 atoms): from 34 s (12 k-points, 11 steps) to 54 s (18 k-points, 11 steps) on 16 vCPUs (AMD EPYC), summing to 2.2 min.", "r²SCAN+rVV10 single point with band energies, 2 runs (68 atoms, 18 k-points): 38 s (bands at 52 k-points) and 79 s (bands at 96 k-points) on 16 vCPUs (AMD EPYC).", "Together these used 85 vCPU-minutes."]}}